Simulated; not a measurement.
{"formula": "GeVO4", "space_group": "I4_1md", "property": "refractive index and optical absorption", "method": {"name": "r²SCAN+U by independent particles, moved to HSE06's gap, without excitons, local fields, phonons or spin–orbit coupling", "program": "dft", "known_error": "We have no test on magnets, and in our tests on 54 other crystals with direct gaps over 1.2 eV, it missed the refractive index measured below the gap by 3% on average."}, "notes": ["In a magnet one shift for all transitions is crude, and those within an ion's own shell, which colour many such crystals, are missing.", "The onsets share the error of HSE06's gap. In our tests on seven magnetic oxides of Ti or V, HSE06's gap was 0.9 to 2.2 eV wider than the measured one.", "The remaining notes are on the crystal's structure and ground state.", "r²SCAN+U can choose the wrong magnetic order, or give one to a crystal that really has none.", "A U can give moments to a compound with one d electron that really has none, as it does the metal SrVO₃, and VO₂, whose ions really pair."], "caution": "Some of these results are doubtful; see the notes after them.", "structure": {"cell": {"a": 6.237, "c": 5.897}, "sites": [["Ge", "4a", 0, 0, 0], ["V", "4a", 0, 0, 0.4977], ["O", "8b", 0, 0.1944, 0.2452], ["O", "8b", 0, 0.1993, 0.7611]], "relaxed_in": "r²SCAN+U (U = 1 eV on V)", "starting_structure": "a calculated one from the Alexandria database"}, "values": {"refractive_index_at_long_wavelengths": 2.32, "electronic_permittivity": 5.37, "refractive_index_at_589_nm": 2.43, "refractive_index_at_589_nm_by_polarisation": {"across c": 2.41, "along c": 2.47}, "birefringence_at_long_wavelengths": 0.059, "birefringence_at_589_nm": 0.056, "abbe_number": 14, "onset_of_direct_absorption_at_1_per_μm_eV": 3.05, "onset_above_band_gap_eV": 0.21, "onset_of_direct_absorption_at_10_per_μm_eV": 3.74, "direct_absorption_at_589_nm_per_μm": 0, "efficiency_of_an_ideal_solar_cell_0.5_μm_thick_by_direct_absorption_percent": 4.6}, "ground_state": {"method": "r²SCAN+U", "program": "dft", "energy_above_hull_meV_per_atom": 0, "magnetic_order": "antiferromagnetic"}, "notes_on_the_results": {"notes": ["Every transition is moved up by 1.34 eV, which makes the least direct gap 2.88 eV, as in HSE06. The band gap in HSE06 is 2.84 eV, and without phonons nothing is absorbed between the two.", "The transition across r²SCAN+U's least direct gap is forbidden or nearly so: its Kane energy 2|p|²/m is under 0.01 eV. No transition at that point up to 3.0 eV higher has a mean Kane energy of 1 eV.", "Some polarisation reaches 1 per μm at 2.90 eV, and at 3.11 eV all of them do, a spread of 0.21 eV. By axis, it is first reached at 3.10 eV across c and 2.91 eV along c. In between, the strongest absorption falls back to 1.4 per μm, at 3.02 eV.", "Up to 10 eV, the mean ε₂, smoothed, has peaks of 5.7 at 5.0 eV and 5.7 at 8.1 eV.", "Sunlight (AM1.5G) offers 2.8 mA/cm² above the band gap of 2.84 eV, of which a film 500 nm thick on a mirror, with no reflection at its front, absorbs 2.0. With only the radiative loss of a perfect absorber with that gap, a film's efficiency would be 4.6%.", "The order of its spins splits polarisations that the given structure makes alike, so the spread of the onsets is unsure, and the birefringence may owe something to that order."]}, "run_times": {"this_property": ["HSE06 single point with band energies (24 atoms, 32 k-points, bands at 2 k-points, spin-polarised): 86 s on 16 vCPUs (Intel Xeon).", "r²SCAN+U single point with independent-particle optics, 2 runs (24 atoms, 180 k-points, spin-polarised): 11 s (1 k-point for the optics, 52 empty bands) and 4.2 min (78 empty bands) on one H100 GPU.", "Together these used 23 vCPU-minutes and 4.4 min of an H100."]}}